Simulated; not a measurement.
{"material": "amorphous SiO₂/largely crystalline HfO₂ with an oxide layer of 75% Mg and 25% Sr", "family": "dipole layers between amorphous silica and largely crystalline hafnia", "design": {"dopant": "Sr", "codopant": "Mg", "share": 75}, "added_cations_1e14_per_cm2": {"Mg": 5.44, "Sr": 1.81}, "method": "Learned potentials made this structure. NEP89 quenched the two films, and PET-MAD relaxed them, and then, with every mass set to 25 u, melted the middle of the stack at 5000 K, held it at 3200 K for 4.5 ps, cooled it to 1400 K in 9 ps and then to 100 K, and relaxed it. r²SCAN at 500 eV (PAW, Γ point, dipole correction) then relaxed it for up to 12 steps, towards 0.12 eV/Å. Atoms tagged 0 stayed where the potentials put them, and those tagged 2 moved as one body. The undoped stacks' and crystalline oxides' values were calculated beforehand in the DFT code, with the same PAW files. A threshold shift is the vacuum step of a blank, which is the same stack with a layer of HfO₂, less this stack's.", "check_against_measurements": "This method missed its check: for six elements, differences between mean shifts were 0.32 V off, where 0.25 was allowed and predicting no change gives 0.44. That supports a large change's direction, and not its size. The other quantities are unchecked. Measured with Sr alone, in other stacks: the most negative of five caps of unknown dose (Kirsch et al., Applied Physics Letters, 2008), whose shifts were 0.25 to 0.6 V in size (Sivasubramani et al., VLSI Symposium 2007).", "limits": "There is no silicon channel, gate metal or fixed charge, and the layer was put at the interface by hand. The potentials have no explicit long-range electrostatics. PET-MAD's energies favour large dipoles more than r²SCAN's do, so it probably exaggerates differences between layers. The slab's free faces can set its gap. The melt's height is fixed by an assumed volume for each oxide, which the added thickness mostly repeats.", "note": "This is one small glass. Its step scatters from glass to glass by 0.6 to 1.2 V, depending on the layer, so only the mean of many is a prediction. A state's shares are as the DFT code divides it among the atoms, and another division would give other shares.", "zero_of_the_shifts": "The blank only adds HfO₂ to HfO₂, which should shift nothing, yet its vacuum step lies 0.26 ± 0.05 V from that of the stack with no layer, for an unknown cause. So the zero of these shifts is unsure by about that much, and those from the blank were mostly more negative than the measured ones.", "threshold_shift_of_all_cells_V": {"mean": -0.595, "standard_error": 0.08, "cells": 128, "mean_from_the_stack_with_no_layer": -0.33}, "r2SCAN": {"vacuum_step_hafnia_less_silica_eV": -1.401, "slab_gap_eV": 3.777, "highest_filled_state_shares": {"Si": 0.0, "O": 0.94, "Hf": 0.05, "Sr": 0.0, "Mg": 0.0}, "lowest_empty_state_shares": {"Si": 0.0, "O": 0.44, "Hf": 0.52, "Sr": 0.01, "Mg": 0.02}, "threshold_shift_V": -0.216, "largest_force_left_eV_per_angstrom": 0.056, "dopants": {"Mg": {"effective_coordination_number": 4.11, "oxygen_bond_angstrom": 2.032, "share_of_its_oxygens_on_Si": 0.53, "share_of_its_oxygens_on_Hf": 0.53}, "Sr": {"effective_coordination_number": 6.41, "oxygen_bond_angstrom": 2.628, "share_of_its_oxygens_on_Si": 0.44, "share_of_its_oxygens_on_Hf": 0.62}}, "Si_O_Si_bridges": 42, "oxygens_on_one_Si": 12, "O_O_bonds": 0}, "structure_from_the_learned_potentials": {"cell_angstrom": [10.5, 10.5, 28.0], "elements": "Si O Si O O O O O O Si O O O O Si Si O Si O Si O O O O Si O Si Si O O Si O O Si Si Si O O O Si O Si O O O Si Si Si Si O O O O O O O O O O O Si Si O O Si O O Si O O O O Hf O O O O O O O O O O O Hf Hf Hf O Hf O O O O O Hf Hf O O Hf O Hf O O O Hf O O O O Hf Hf O O Hf O O O O Hf Hf O O Hf Hf O O Hf O O Hf O O O Hf Hf O O O Hf O Hf O Hf O O Sr O O O Mg Mg Mg O O Mg Mg O Sr O Mg", "tags": "1110101011001010111000011000011000001001101011011110011011100010000111001111212221121112122211122121222212112221222121112112111221111221122122221111111111111111", "positions_angstrom": [[6.507, 9.275, 10.854], [0.12, 1.09, 10.613], [1.366, 9.883, 14.368], [9.895, 1.526, 6.173], [2.795, 4.178, 12.299], [2.95, 8.216, 5.45], [0.583, 10.216, 12.94], [3.954, 6.67, 8.875], [6.778, 2.446, 12.062], [7.237, 1.064, 12.711], [7.539, 0.433, 5.404], [5.524, 9.154, 5.376], [1.411, 7.258, 11.89], [8.316, 4.594, 7.816], [6.124, 6.475, 11.128], [4.426, 3.384, 8.698], [3.68, 1.603, 12.365], [7.175, 4.73, 8.95], [2.084, 2.573, 10.369], [0.412, 2.685, 6.716], [1.203, 8.597, 7.362], [1.874, 0.763, 8.34], [1.94, 2.366, 6.299], [6.8, 6.171, 9.64], [8.77, 5.131, 13.99], [10.326, 4.081, 6.151], [7.068, 9.426, 5.846], [8.041, 10.284, 8.445], [0.317, 2.795, 8.344], [5.184, 9.029, 9.998], [10.406, 1.084, 12.265], [9.375, 7.399, 7.396], [2.1, 6.208, 6.945], [9.219, 7.242, 5.778], [4.06, 9.236, 6.105], [2.875, 1.327, 7.15], [0.359, 2.305, 13.202], [3.12, 4.274, 8.37], [8.546, 5.795, 5.453], [7.403, 3.88, 11.704], [4.615, 6.818, 11.408], [1.636, 7.568, 6.172], [6.414, 5.122, 11.99], [5.764, 4.244, 8.345], [7.792, 3.82, 10.146], [3.309, 2.848, 11.439], [8.265, 1.59, 6.281], [4.027, 8.278, 9.124], [1.427, 7.544, 10.331], [4.508, 3.166, 10.319], [6.242, 10.366, 12.07], [0.289, 7.352, 5.246], [3.415, 0.221, 6.106], [6.175, 4.324, 17.502], [2.61, 8.587, 9.864], [9.588, 9.929, 8.11], [8.672, 4.174, 12.655], [8.412, 4.22, 15.271], [7.662, 10.003, 9.978], [7.849, 1.303, 7.86], [10.303, 8.498, 8.159], [2.657, 5.803, 8.419], [1.547, 6.105, 9.545], [7.112, 9.356, 7.478], [8.732, 4.411, 6.272], [4.313, 8.902, 7.656], [8.168, 8.371, 5.244], [1.071, 1.778, 9.424], [7.032, 7.872, 11.502], [0.011, 8.158, 9.75], [4.19, 2.051, 7.796], [7.878, 3.098, 5.78], [2.811, 1.697, 18.709], [2.249, 6.199, 16.919], [8.184, 9.093, 14.792], [6.408, 9.266, 16.632], [0.816, 4.173, 22.755], [2.958, 6.531, 14.313], [4.318, 4.173, 22.755], [0.817, 9.422, 22.755], [9.569, 1.764, 20.746], [6.258, 1.22, 17.226], [2.105, 2.849, 17.267], [7.817, 9.421, 22.754], [6.091, 9.808, 18.525], [3.646, 8.042, 15.349], [6.002, 6.679, 18.404], [4.319, 9.421, 22.755], [2.64, 7.356, 18.543], [6.068, 9.739, 20.935], [6.066, 1.766, 20.746], [9.569, 9.738, 20.934], [4.178, 3.102, 18.784], [7.523, 6.62, 16.866], [8.206, 4.578, 17.232], [2.567, 8.271, 22.326], [4.314, 6.981, 22.693], [2.959, 9.695, 14.136], [9.568, 3.022, 22.328], [8.036, 3.102, 18.736], [4.318, 5.606, 21.225], [7.82, 4.172, 22.756], [7.82, 6.98, 22.696], [4.319, 1.732, 22.702], [9.27, 7.272, 18.629], [2.567, 4.491, 20.937], [4.772, 8.308, 18.722], [1.128, 0.48, 15.54], [9.568, 4.486, 20.933], [6.068, 3.021, 22.329], [9.568, 8.271, 22.326], [7.724, 0.524, 19.196], [0.818, 6.98, 22.699], [4.319, 0.359, 21.23], [2.562, 7.017, 20.742], [5.047, 6.873, 16.364], [0.818, 1.731, 22.701], [10.007, 3.143, 17.285], [6.806, 7.665, 15.23], [7.588, 0.173, 15.859], [2.57, 1.769, 20.747], [4.398, 0.47, 19.086], [9.423, 1.591, 18.563], [2.568, 3.023, 22.33], [1.032, 5.661, 19.164], [0.861, 0.806, 18.954], [0.969, 4.632, 17.439], [6.069, 4.489, 20.937], [6.069, 7.014, 20.743], [6.083, 2.557, 18.685], [7.872, 5.73, 19.141], [1.283, 4.29, 15.335], [7.813, 6.448, 13.959], [7.819, 0.356, 21.228], [0.817, 5.608, 21.226], [0.813, 8.456, 14.969], [4.19, 5.89, 19.012], [7.818, 1.73, 22.697], [0.819, 0.359, 21.229], [5.256, 8.571, 14.277], [7.82, 5.606, 21.226], [9.571, 7.014, 20.744], [6.068, 8.272, 22.325], [2.569, 9.743, 20.938], [0.504, 8.249, 18.425], [4.033, 4.581, 16.358], [8.792, 0.712, 12.439], [9.867, 5.867, 17.16], [2.745, 8.826, 17.075], [0.834, 9.636, 17.053], [3.108, 6.181, 12.381], [1.06, 4.115, 13.306], [7.552, 8.333, 18.83], [9.263, 0.41, 16.942], [1.124, 6.405, 15.083], [4.419, 10.499, 13.141], [6.823, 1.086, 14.258], [9.604, 8.062, 12.883], [10.28, 5.731, 13.783], [0.754, 2.375, 15.63]]}, "structure_after_r2SCAN": {"cell_angstrom": [10.5, 10.5, 28.0], "elements": "Si O Si O O O O O O Si O O O O Si Si O Si O Si O O O O Si O Si Si O O Si O O Si Si Si O O O Si O Si O O O Si Si Si Si O O O O O O O O O O O Si Si O O Si O O Si O O O O Hf O O O O O O O O O O O Hf Hf Hf O Hf O O O O O Hf Hf O O Hf O Hf O O O Hf O O O O Hf Hf O O Hf O O O O Hf Hf O O Hf Hf O O Hf O O Hf O O O Hf Hf O O O Hf O Hf O Hf O O Sr O O O Mg Mg Mg O O Mg Mg O Sr O Mg", "tags": "1110101011001010111000011000011000001001101011011110011011100010000111001111212221121112122211122121222212112221222121112112111221111221122122221111111111111111", "positions_angstrom": [[6.552, 9.216, 10.839], [0.13, 1.049, 10.57], [1.456, 9.655, 14.19], [9.895, 1.526, 6.173], [2.888, 4.091, 12.226], [2.95, 8.216, 5.45], [0.606, 10.067, 12.815], [3.954, 6.67, 8.875], [6.76, 2.382, 12.046], [7.273, 1.008, 12.672], [7.539, 0.433, 5.404], [5.524, 9.154, 5.376], [1.477, 7.23, 11.853], [8.316, 4.594, 7.816], [6.191, 6.413, 11.112], [4.426, 3.384, 8.698], [3.735, 1.5, 12.317], [7.182, 4.685, 8.934], [2.107, 2.526, 10.355], [0.412, 2.685, 6.716], [1.203, 8.597, 7.362], [1.874, 0.763, 8.34], [1.94, 2.366, 6.299], [6.88, 6.126, 9.636], [8.92, 4.958, 13.806], [10.326, 4.081, 6.151], [7.068, 9.426, 5.846], [8.041, 10.284, 8.445], [0.317, 2.795, 8.344], [5.21, 8.997, 10.003], [10.442, 0.97, 12.214], [9.375, 7.399, 7.396], [2.1, 6.208, 6.945], [9.219, 7.242, 5.778], [4.06, 9.236, 6.105], [2.875, 1.327, 7.15], [0.455, 2.149, 13.181], [3.12, 4.274, 8.37], [8.546, 5.795, 5.453], [7.424, 3.776, 11.623], [4.684, 6.76, 11.372], [1.636, 7.568, 6.172], [6.462, 5.034, 11.945], [5.764, 4.244, 8.345], [7.751, 3.681, 10.062], [3.364, 2.75, 11.395], [8.265, 1.59, 6.281], [4.044, 8.275, 9.119], [1.452, 7.554, 10.308], [4.552, 3.095, 10.293], [6.286, 10.306, 12.043], [0.289, 7.352, 5.246], [3.415, 0.221, 6.106], [6.398, 4.126, 17.283], [2.628, 8.601, 9.85], [9.588, 9.929, 8.11], [8.778, 4.039, 12.454], [8.567, 4.008, 15.055], [7.69, 9.966, 9.971], [7.849, 1.303, 7.86], [10.303, 8.498, 8.159], [2.657, 5.803, 8.419], [1.542, 6.111, 9.529], [7.112, 9.356, 7.478], [8.732, 4.411, 6.272], [4.313, 8.902, 7.656], [8.168, 8.371, 5.244], [1.074, 1.764, 9.408], [7.092, 7.815, 11.469], [0.023, 8.16, 9.751], [4.19, 2.051, 7.796], [7.878, 3.098, 5.78], [3.055, 1.438, 18.455], [2.525, 5.946, 16.722], [8.302, 8.963, 14.51], [6.67, 9.038, 16.459], [1.061, 3.91, 22.506], [3.067, 6.354, 14.166], [4.563, 3.91, 22.507], [1.062, 9.159, 22.507], [9.814, 1.501, 20.497], [6.452, 0.987, 17.051], [2.368, 2.602, 17.008], [8.062, 9.158, 22.506], [6.324, 9.554, 18.337], [3.833, 7.833, 15.168], [6.233, 6.418, 18.169], [4.564, 9.159, 22.507], [2.881, 7.094, 18.335], [6.313, 9.476, 20.687], [6.311, 1.503, 20.498], [9.814, 9.476, 20.686], [4.39, 2.852, 18.608], [7.788, 6.428, 16.641], [8.457, 4.342, 17.026], [2.812, 8.008, 22.078], [4.559, 6.719, 22.444], [3.021, 9.384, 13.87], [9.814, 2.759, 22.08], [8.264, 2.852, 18.507], [4.563, 5.344, 20.977], [8.065, 3.91, 22.508], [8.065, 6.717, 22.447], [4.564, 1.469, 22.454], [9.488, 7.032, 18.376], [2.812, 4.228, 20.688], [5.0, 8.044, 18.467], [1.368, 0.268, 15.36], [9.814, 4.223, 20.684], [6.313, 2.759, 22.08], [9.814, 8.008, 22.078], [7.998, 0.247, 18.951], [1.063, 6.717, 22.451], [4.564, 0.097, 20.981], [2.807, 6.754, 20.493], [5.278, 6.634, 16.111], [1.064, 1.468, 22.453], [10.245, 2.915, 17.069], [6.981, 7.502, 15.049], [7.779, -0.008, 15.674], [2.815, 1.506, 20.499], [4.613, 0.198, 18.857], [9.657, 1.355, 18.326], [2.813, 2.761, 22.082], [1.286, 5.408, 18.93], [1.098, 0.548, 18.691], [1.246, 4.374, 17.207], [6.314, 4.226, 20.689], [6.314, 6.752, 20.495], [6.296, 2.365, 18.462], [8.131, 5.471, 18.895], [1.469, 4.099, 15.143], [7.971, 6.274, 13.771], [8.064, 0.094, 20.98], [1.062, 5.346, 20.977], [0.845, 8.274, 14.823], [4.432, 5.633, 18.795], [8.063, 1.467, 22.449], [1.064, 0.096, 20.98], [5.415, 8.452, 14.125], [8.065, 5.343, 20.978], [9.816, 6.752, 20.495], [6.313, 8.009, 22.077], [2.814, 9.48, 20.69], [0.724, 7.997, 18.205], [4.288, 4.35, 15.956], [8.824, 0.681, 12.379], [10.127, 5.621, 16.913], [2.951, 8.605, 16.869], [1.054, 9.431, 16.88], [3.146, 6.089, 12.253], [1.164, 3.968, 13.181], [7.766, 8.069, 18.639], [9.485, 0.227, 16.674], [1.227, 6.246, 14.963], [4.449, 10.326, 12.989], [6.913, 1.037, 14.224], [9.67, 7.894, 12.708], [10.426, 5.546, 13.616], [0.923, 2.151, 15.382]]}, "run_times": ["melt and quench of 2 cells with the learned potential PET-MAD, 64 runs (160 atoms): 2,382 to 5,599 s each on 4 vCPUs (AMD EPYC, Intel Xeon).", "r²SCAN relaxation, 128 runs (160 atoms): 110 to 929 s each on 16 vCPUs (AMD EPYC, Intel Xeon).", "HSE06 single point, 4 runs (160 atoms): 426 to 671 s each on 16 vCPUs (AMD EPYC)."]}